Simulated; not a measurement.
{"step": "Ru(acac)2(CO)2* → Ru(CH3C(O)CHC(CH2)O)(acac)(CO)2* + H*", "covered_by": "acac*, 2 in the cell, or 1.2 a nm²", "abbreviations": {"acac": "acetylacetonate, C5H7O2"}, "face": "Ru(10-15)", "about": "Part of a network of reactions for the thermal atomic layer deposition of Ru on itself. The slab was cut from the crystal at rev-vdW-DF2's lattice (a = 2.711, c = 4.276 Å), and is 7.2 Å thick, with its lowest 50% of atoms held. It has narrow (0001) terraces, between steps of both close-packed sorts. In rev-vdW-DF2's tests of this slab with Cl, CO and an adatom, a finer k-mesh than the energies' moved an energy of adsorption by up to 0.01 eV (0.6%), a wider cell (where the site was the same) by 0.01 eV (0.6%), and more held layers by 0.13 eV (7.0%), where the percentages are of those energies' mean size.", "method": "Plane-wave PAW DFT in our DFT code. rev-vdW-DF2 made the structures and vibrations, from starts that learned potentials proposed, and r²SCAN+rVV10, optB88-vdW and RPBE are single points on those structures. optB88-vdW is close kin to rev-vdW-DF2, so their agreement shows little. RPBE has no dispersion, so it binds large fragments too weakly, to the slab and to each other. A star marks what is adsorbed. Energies are electronic, with no zero-point energy unless they say so. PET-MAD ran with D3 dispersion. The slab is Ru100, with its lowest 50 atoms held, in a cell of 1.69 nm² by 27.5 Å, with a dipole correction. Its k-mesh is 2×2 shifted for structures and 2×2 shifted for energies, which are extrapolated from a Gaussian smearing of 0.2 eV. Each energy had a search for lower electronic states. rev-vdW-DF2's also tested for a magnet, and the other methods have spin only where it found one. In a bond or a structure the slab's atoms are marked (s) and the layer's (l), and z is from the slab's highest atom under the layer alone. Atoms count as bonded within 1.22 times the sum of their covalent radii plus 0.1 Å, and hollows of different stacking aren't told apart. Wavenumbers are with the slab held still, so by the reduced mass the stretch of a bond to one of its atoms is too low, by up to about half where that atom is much the lighter. The layer is held still too, so the stretch of a heavy atom's bond to one of its light atoms can be several times too low. The layer's copies are spectators, and whatever the equation names is added to them. Every structure has that same count, which stay whole on the slab but are arranged anew, and its energy is taken against the layer alone, as its own search arranged it, which needn't be the lowest way. What is added can squeeze the spectators into the rest of a small cell, which can cost more than on a wide face at this coverage. Only a metal atom that is added, bare or in a complex, may bond to spectators, and not if one of its ligands is their like. Any other bond to one counts as another species, and so as another step. Whether such a layer would form, or last at a process's temperature, isn't tested here. Each reactant and product is at its lowest found, in a cell of its own with the whole layer. But Ru(acac)2(CO)2* was sought by landing the free molecule, so a lower form may lie behind a barrier. A path may pass through such a form, and the values still count from the given one.", "the_layer_alone_in_rev-vdW-DF2": {"copies_by_their_bonds": {"O to 2 Ru (×2)": 1, "C to 1 Ru (×2); O to 1 Ru (×2)": 1}}, "search": "The learned potential PET-MAD began 18 scans and 40 guesses with the bonds half made, tried tops in 64 further arrangements of the spectators, and refined the lowest. A further search put DFT's top on the clean face among the spectators. DFT tried only the lowest few paths, and a lower one may exist. Moves between sites, of the spectators too, are taken to be faster than the step.", "known_errors": ["Against 15 barriers of small molecules on Ru, Rh, Ir and NiAl, derived from measurements (three are those of functionals that match molecular beams, one of them RPBE), the mean absolute error was 0.41 eV (46% of the mean size) in rev-vdW-DF2, 0.50 (55%) in r²SCAN+rVV10, 0.35 (39%) in optB88-vdW and 0.16 (18%) in RPBE. On average rev-vdW-DF2 put the 7 from the gas 0.56 eV (77%) too low, the 5 splittings on the surface 0.29 eV (31%) too low and the 3 recombinations 0.28 eV (22%) too high. In rev-vdW-DF2, 29 differences between them of over 0.2 eV (0.87 on average) were 58% off, and 86% had the right sign. So rev-vdW-DF2 missed our pass mark (0.2 eV and 25%, with differences under 50% off and 85% right in sign). RPBE met it. Trends between faces are barely tested. No measured case had a halogen, a precursor or a large ligand, or was on Mo or a silicide.", "In all 26 whole reactions that were checked against tabulated enthalpies (of metal halides, carbonyls and RuO₄), all four methods put the way from the gaseous precursor to the film too far uphill, by a mean 1.6 to 1.9 eV a molecule (47% to 57% of the mean size). Their spread doesn't show this error, and how it's shared among the steps is unknown.", "That check is of clean faces. Among spectators only two values were checked, water's binding among O on Ru and CO's barrier to burning among O on Rh (with 0.44 of a layer, against the measured 0.5), and the mean absolute error was 0.18 eV (20% of the mean size) in rev-vdW-DF2, 0.33 (37%) in r²SCAN+rVV10, 0.18 (21%) in optB88-vdW and 0.27 (30%) in RPBE. These are too few for a pass.", "A lower arrangement may exist. A fragment that is no step's reactant has seldom had such a start.", "Of 161 random states and tops on covered faces, a search twice as long from another seed found one lower by over 0.1 eV for 29 (18%), by 1.12 eV at most, and only a higher one for 25. It found one for 1 of the 2 that had none.", "In 14 random cases with no spin in the narrower cells, VASP's r²SCAN+rVV10 gave the saddles' heights over their two ends within 0.008 eV of this program's on average (1.0% of their mean size), and 0.04 eV at worst."], "outcome": "The top is a saddle that was converged on DFT's forces, with a negative curvature along its mode. DFT relaxations from its two sides gave the structures before and after it. Those could stop at 0.05 eV/Å, so either may be a shelf and no true minimum.", "top_above_the_reactants_eV": {"covered": {"rev-vdW-DF2": 0.18, "r²SCAN+rVV10": 0.18, "optB88-vdW": 0.3, "RPBE": 0.32, "range": "0.14 eV, 57% of their mean size (0.12 eV without RPBE)"}, "clean": {"rev-vdW-DF2": 0.51, "r²SCAN+rVV10": 0.34, "optB88-vdW": 0.56, "RPBE": 1.11}}, "top_above_the_free_molecule_eV": {"covered": {"rev-vdW-DF2": -2.8, "r²SCAN+rVV10": -3.68, "optB88-vdW": -2.7, "RPBE": 2.04, "range": "5.72 eV, 204% of their mean size (0.98 eV without RPBE)", "signs": "differ, but only by RPBE's"}, "clean": {"rev-vdW-DF2": -3.11, "r²SCAN+rVV10": -3.93, "optB88-vdW": -2.97, "RPBE": 0.76}}, "rise_of_the_top_from_the_clean_face_eV": {"rev-vdW-DF2": 0.31, "r²SCAN+rVV10": 0.24, "optB88-vdW": 0.27, "RPBE": 1.28, "range": "1.04 eV, 198% of their mean size (0.07 eV without RPBE)", "signs": "agree"}, "rates": {"about": "By transition-state theory, at kT/h over the highest in free energy of the top and the two sides, with no tunnelling, diffusion or count of equivalent paths. Where two fragments meet, a constant is per site, and is to be multiplied by both coverages. The adsorbate's atoms vibrate harmonically on a rigid slab, with imaginary modes and those under 50 cm⁻¹ raised to that, which understates the entropy of what is loosely bound. They leave out the layer's own vibrations and the entropy of its arrangements. The products apart have no energy here, so no rise to them is counted.", "°C": [200, 300, 400], "forward": {"rev-vdW-DF2_zero_point_change_to_the_top_eV": -0.13, "rev-vdW-DF2_prefactor_over_the_top_at_300_°C_per_s": "1.6e+12", "log10_rate_constant_per_s": {"rev-vdW-DF2": [11.6, 11.8, 11.9], "r²SCAN+rVV10": [11.7, 11.8, 11.9], "optB88-vdW": [10.4, 10.7, 11.0], "RPBE": [10.2, 10.6, 10.8], "range": [1.5, 1.2, 1.1], "range_without_RPBE": [1.3, 1.1, 0.9]}}, "from_the_gas": {"about": "Of an ideal gas that is trapped at every collision, and then either leaves or takes this step, on 15 sites a nm². It assumes a free way to where the path begins, which may be a ready hole in the layer, so the real chance may be orders of magnitude lower.", "collisions_per_site_and_s_at_10_Pa": [4300.0, 3900.0, 3600.0], "log10_chance_per_collision_if_the_way_in_is_free": {"rev-vdW-DF2": [0.0, 0.0, 0.0], "r²SCAN+rVV10": [0.0, 0.0, 0.0], "optB88-vdW": [0.0, 0.0, 0.0], "RPBE": [-29.7, -26.2, -23.7], "range": [29.7, 26.2, 23.7], "range_without_RPBE": [0.0, 0.0, 0.0]}}}, "in_rev-vdW-DF2": {"apart": {"Ru(acac)2(CO)2*": "Ru to 1 Ru; C to 1 Ru (×4); O to 1 Ru (×4); C to 2 Ru"}, "along_the_path": {"before": {"eV_against_the_top_on_the_structures_mesh": -0.18, "parting_C11–H14_Å": 1.1, "bonded": "Ru to 1 Ru; C to 1 Ru (×4); O to 1 Ru (×4); C to 2 Ru"}, "top": {"eV_against_the_top_on_the_structures_mesh": 0.0, "parting_C11–H14_Å": 1.41, "bonded": "Ru to 1 Ru; C to 1 Ru (×6); O to 1 Ru (×4); H to 1 Ru; C to 2 Ru"}, "after": {"eV_against_the_top_on_the_structures_mesh": -0.53, "parting_C11–H14_Å": 2.27, "bonded": "Ru to 1 Ru; C to 1 Ru (×5); O to 1 Ru (×4); H to 3 Ru; C to 2 Ru"}}, "at_the_top": {"bonds_to_the_slab_Å": {"Ru1–Ru(s)": [3.09], "C6–Ru(s)": [2.46], "O7–Ru(s)": [2.13], "C8–Ru(s)": [2.19], "C10–Ru(s)": [2.48], "C11–Ru(s)": [2.31], "H14–Ru(s)": [1.73], "O15–Ru(s)": [2.06], "C22–Ru(s)": [2.21], "C24–Ru(s)": [2.14], "O29–Ru(s)": [2.12], "C30–Ru(s)": [2.01, 2.49], "O31–Ru(s)": [2.1]}, "own_bonds_Å": {"C2–C6": 1.5, "Ru1–O7": 2.23, "C6–O7": 1.35, "C6–C8": 1.42, "C8–C10": 1.45, "C10–C11": 1.46, "Ru1–O15": 2.25, "C10–O15": 1.35, "C16–C20": 1.52, "Ru1–O21": 2.3, "C20–O21": 1.26, "C20–C22": 1.45, "C22–C24": 1.49, "C24–C25": 1.51, "Ru1–O29": 2.13, "C24–O29": 1.36, "Ru1–C30": 1.95, "C30–O31": 1.27, "Ru1–C32": 1.81, "C32–O33": 1.16}, "bader_charge_e": -1.55, "bader_charges_e": {"Ru1": 1.13, "C2": 0.03, "C6": 0.51, "O7": -1.06, "C8": -0.12, "C10": 0.55, "C11": -0.12, "O15": -1.09, "C16": -0.0, "C20": 0.84, "O21": -1.11, "C22": -0.18, "C24": 0.46, "C25": 0.01, "O29": -1.01, "C30": 0.47, "O31": -1.1, "C32": 0.95, "O33": -1.11}, "work_function_eV": {"the_layer_alone": 4.25, "with_it": 4.16}, "wavenumbers_cm-1": "813i 54 70 74 92 95 102 108 128 132 142 149 164 171 176 193 193 202 220 227 229 255 261 269 320 341 350 352 371 382 389 401 418 444 452 475 491 493 501 523 531 532 547 603 611 657 658 672 794 805 845 849 866 887 905 956 980 992 996 1004 1011 1059 1078 1105 1126 1167 1221 1229 1275 1286 1303 1321 1345 1350 1352 1360 1405 1410 1423 1425 1429 1433 1465 1506 1622 1949 2850 2886 2916 2928 2989 2991 3011 3028 3032 3036 3053 3057 3072", "to_the_nearest_spectators_Å": ["H12–H(l) 1.98", "H28–O(l) 2.17"], "structure_Å": "Ru1 0.00 0.00 1.99; C2 -2.38 -3.64 2.81; H3 -2.39 -3.20 3.82; H4 -3.38 -3.54 2.36; H5 -2.15 -4.71 2.88; C6 -1.36 -2.93 1.98; O7 -1.55 -1.59 1.83; C8 -0.10 -3.55 1.75; H9 0.06 -4.52 2.23; C10 1.07 -2.92 1.18; C11 2.35 -3.62 1.25; H12 2.36 -4.44 1.97; H13 3.18 -2.91 1.39; H14 3.00 -4.28 0.19; O15 1.07 -1.61 0.85; C16 4.00 -1.53 3.58; H17 4.91 -1.61 2.97; H18 3.59 -2.53 3.78; H19 4.27 -1.08 4.55; C20 2.96 -0.65 2.92; O21 1.75 -0.89 3.19; C22 3.44 0.45 2.10; H23 4.50 0.66 2.32; C24 2.66 1.70 2.02; C25 3.09 2.81 2.96; H26 2.94 2.48 4.00; H27 4.16 3.04 2.82; H28 2.50 3.72 2.80; O29 1.33 1.65 1.74; C30 -1.49 0.86 1.06; O31 -2.61 1.21 1.55; C32 -0.66 0.83 3.46; O33 -1.08 1.35 4.41; Ru(s) -0.98 0.67 -0.87; Ru(s) -0.98 -3.99 -0.21; Ru(s) -2.22 -1.66 -0.19; Ru(s) 1.65 -4.15 -0.89; Ru(s) 0.33 -1.75 -1.07; Ru(s) 3.59 -0.08 -0.04; Ru(s) 2.32 2.35 0.01; Ru(s) -3.59 0.79 -0.26; H(l) 2.31 -6.34 2.55; O(l) 1.08 5.07 1.85"}}, "notes": ["Ru(acac)2(CO)2* is bound differently on the clean face (Ru to 2 Ru; C to 1 Ru (×3); O to 1 Ru (×3); C to 3 Ru), so the two faces' values are of unlike states.", "In RPBE the reactant lies above the free molecule at this structure, so barriers and rates from that state mean little there."], "doubts": ["The barrier to getting through the layer from the gas has no estimate here, and may be what limits this step.", "Some of these results are doubtful; see the notes after them."], "notes_on_the_results": {"doubts": ["In rev-vdW-DF2 1 of 5 starts of Ru(acac)2(CO)2* on the clean face didn't stay as they were. The lowest of those became Ru(acac)2(CO)* + CO*, 0.40 eV below the given state, which may be short-lived."]}, "run_times": ["a search for a fragment's layers with the learned potential PET-MAD (240 atoms): 7,437 s on 16 vCPUs (AMD EPYC).", "anneals by molecular dynamics, and relaxations with a learned potential, and not DFT (128 atoms): 125 s on one shared H100.", "relaxations with a learned potential, and not DFT (128 atoms): 3 s on one shared H100.", "rev-vdW-DF2 relaxation of a slab in our DFT code, 4 runs (128 atoms): 273 to 844 s each on 16 vCPUs (AMD EPYC).", "rev-vdW-DF2 single point on a slab in our DFT code, with a search for lower electronic states, 3 runs (128 to 161 atoms): 76 to 2,286 s each on 16 vCPUs (AMD EPYC, Intel Xeon).", "a search for a fragment's poses with the learned potential PET-MAD (133 atoms): 3,093 s on 16 vCPUs (AMD EPYC).", "a search for a step's saddles with the learned potential PET-MAD, 3 runs (133 to 161 atoms): 891 to 4,206 s each on 16 vCPUs (AMD EPYC, Intel Xeon).", "a search for a fragment's poses among spectators with the learned potential PET-MAD (161 atoms): 3,053 s on 16 vCPUs (AMD EPYC).", "rev-vdW-DF2 search for a saddle and its ends in our DFT code, with the learned potential PET-MAD choosing the steps, 2 runs (161 atoms): 1,442 to 5,122 s each on 16 vCPUs (AMD EPYC, Intel Xeon).", "r²SCAN+rVV10 single point on a slab in our DFT code, with a search for lower electronic states, 2 runs (128 to 161 atoms): 462 to 498 s each on 16 vCPUs (AMD EPYC).", "optB88-vdW single point on a slab in our DFT code, with a search for lower electronic states, 2 runs (128 to 161 atoms): 88 to 91 s each on 16 vCPUs (AMD EPYC).", "RPBE single point on a slab in our DFT code, with a search for lower electronic states, 2 runs (128 to 161 atoms): 73 to 90 s each on 16 vCPUs (AMD EPYC).", "rev-vdW-DF2 force constants of an adsorbate by finite differences in our DFT code, 6 runs (161 atoms): 2,468 to 5,769 s each on 16 vCPUs (Intel Xeon)."]}